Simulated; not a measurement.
{"conductor": "Ti (hcp)", "space_group": "P6_3/mmc (194)", "shape": "a free-standing (10-10) film with both faces ending in Ti that, as cut, lies 0.85 Å above the next layer", "atoms_in_the_bare_cut's_repeat": "Ti4", "nominal_thickness_nm_at_r²SCAN's_lattice": 0.51, "series": ["The (10-10) films of Ti (hcp) with both faces ending in Ti that, as cut, lies 0.85 Å above the next layer"], "about": "The ballistic conductance counts the channels that are open along the current, with the atoms at rest. It's the most that this perfect periodic structure could pass, with ideal contacts, and isn't a resistivity: a real line conducts far less once it's longer than a mean free path, and roughness can scatter its surface's states most.", "method": "Plane-wave PAW DFT in VASP, in r²SCAN, PBEsol and RPBE, at 450 eV, with the datasets Ti_pv, about 15 Å of vacuum and no dipole correction. The structure is r²SCAN's, and in PBEsol and RPBE it's scaled evenly to that method's own bulk volume, without being relaxed again. The self-consistent run, which gives the work function, has a Gaussian smearing of 0.06 eV, and k-points that span 60 Å or more. In its fixed potential we took the bands and their slopes at 1408 k-points in r²SCAN, on a mesh that is 3 times as fine near the Fermi level. Our own script then continued each level linearly across its cell of that mesh, found the chemical potential at 300 K, and averaged the number of open channels over the electrons' energies. The bulk's values are calculated likewise, along the same direction. The nominal thickness is that of a layer that holds the conductor's atoms at the bulk's mean volume for an atom. The excess energy is at 0 K, over as much of the bulk crystal as its atoms make. 1 fΩ m² is 10⁻¹⁵ Ω m², and one quantum is 77.5 µS.", "structure_found_by": "It's a flat cut through the crystal. It keeps r²SCAN's bulk lattice along its plane, in the shortest repeat. PBEsol relaxed all its atoms, both as cut and from a shaken start with no symmetry. The shaken one ended no lower, to within 4 meV, so r²SCAN then relaxed the other. Longer repeats and other packings weren't searched, so it needn't be the lowest form, and a real film might reconstruct or break up. r²SCAN's relaxation has 0.1 eV of smearing, and k-points that span 40 Å or more. With those it also tried a start with parallel moments and one with mixed signs. The cell is 0.168 eV lower with moments, so it was relaxed again with them, and the other methods start from those. Each method's final run also started from larger moments, whose state is taken, with no further relaxation, if it's over 3 meV lower. Another magnetic order may be lower still.", "tests": "Our sums gave free electrons' exact conductance within 1% in one, two and three dimensions, but they can miscount at a node or a small gap, usually upwards, unless the mesh there is very fine. Several metals' bulk conductances are within about 1% of those that a second code, our DFT code, gave by another method, and CoSi's and CuAl2's within 3%. A finer mesh moved most tested bulks' by at most about 1%. In seven films, of Cu, Ru, Mo, NiAl, MoP, CoSi and NbAs, a cutoff of 600 eV, 5 Å more vacuum, denser k-points or a finer mesh for the bands moved r²SCAN's conductance by at most 1.1%, its excess energy by 0.4% and its work function by 0.03 eV (0.7%). ", "lab_check": "The conductance hasn't been checked against measurements. The work functions missed our check, on 24 clean faces of ten elements, in films of 1.5 nm or more, against Derry, Kern and Worth's recommended values (as arXiv:1902.07811 quotes them). On average r²SCAN's were 0.28 eV (5.9%) off, PBEsol's 0.20 eV (4.2%) and RPBE's 0.41 eV (8.7%), mostly too low, where our mark was 5%. Their changes between faces were 38 to 43% off, against a mark of 35%, though about 89% had the right sign.", "doubts": ["Some of these results are doubtful; see the notes after them."], "results": {"r²SCAN": {"ballistic_conductance_along": {"[1-210]": {"in_quanta_of_2e2_over_h_per_nm_of_width": 5.52, "per_area_of_the_cross_section_per_fOhm_m2": 0.841, "the_bulk's_per_fOhm_m2": 0.612, "over_the_bulk's": 1.37, "quanta_with_the_chemical_potential_shifted_by_eV": {"-0.2": 6.48, "-0.1": 6.62, "+0.1": 5.09, "+0.2": 5.3}, "percent_in_the_up_spin": 59, "conductivity_over_the_bulk's_if_all_states_had_one_lifetime": 1.18}, "[0001]": {"in_quanta_of_2e2_over_h_per_nm_of_width": 6.12, "per_area_of_the_cross_section_per_fOhm_m2": 0.933, "the_bulk's_per_fOhm_m2": 0.686, "over_the_bulk's": 1.36, "quanta_with_the_chemical_potential_shifted_by_eV": {"-0.2": 5.76, "-0.1": 6.81, "+0.1": 5.62, "+0.2": 5.49}, "percent_in_the_up_spin": 51, "conductivity_over_the_bulk's_if_all_states_had_one_lifetime": 1.08}}, "density_of_states_at_the_chemical_potential_per_eV_and_atom_of_the_conductor": 1.44, "the_bulk's_density_of_states": 0.801, "work_function_eV": 3.97, "excess_energy_eV_per_atom": 0.908, "excess_energy_per_nominal_surface_J_m2": 2.14, "moments_in_the_atoms'_spheres_muB": {"least": 0.03, "most": 0.96, "sum": 1.98}}, "PBEsol": {"lengths_scaled_by": 0.9885, "ballistic_conductance_along": {"[1-210]": {"in_quanta_of_2e2_over_h_per_nm_of_width": 7.43, "per_area_of_the_cross_section_per_fOhm_m2": 1.15, "the_bulk's_per_fOhm_m2": 0.653, "over_the_bulk's": 1.76, "quanta_with_the_chemical_potential_shifted_by_eV": {"-0.2": 6.71, "-0.1": 7.0, "+0.1": 7.46, "+0.2": 8.68}, "percent_in_the_up_spin": 63, "conductivity_over_the_bulk's_if_all_states_had_one_lifetime": 1.54}, "[0001]": {"in_quanta_of_2e2_over_h_per_nm_of_width": 6.27, "per_area_of_the_cross_section_per_fOhm_m2": 0.966, "the_bulk's_per_fOhm_m2": 0.739, "over_the_bulk's": 1.31, "quanta_with_the_chemical_potential_shifted_by_eV": {"-0.2": 7.61, "-0.1": 7.19, "+0.1": 5.27, "+0.2": 6.02}, "percent_in_the_up_spin": 44, "conductivity_over_the_bulk's_if_all_states_had_one_lifetime": 0.925}}, "density_of_states_at_the_chemical_potential_per_eV_and_atom_of_the_conductor": 1.92, "the_bulk's_density_of_states": 0.924, "work_function_eV": 3.89, "excess_energy_eV_per_atom": 0.929, "excess_energy_per_nominal_surface_J_m2": 2.24, "moments_in_the_atoms'_spheres_muB": {"least": -0.01, "most": 0.34, "sum": 0.66}}, "RPBE": {"lengths_scaled_by": 1.0106, "ballistic_conductance_along": {"[1-210]": {"in_quanta_of_2e2_over_h_per_nm_of_width": 7.14, "per_area_of_the_cross_section_per_fOhm_m2": 1.08, "the_bulk's_per_fOhm_m2": 0.62, "over_the_bulk's": 1.74, "quanta_with_the_chemical_potential_shifted_by_eV": {"-0.2": 6.57, "-0.1": 6.79, "+0.1": 6.66, "+0.2": 6.55}, "percent_in_the_up_spin": 63, "conductivity_over_the_bulk's_if_all_states_had_one_lifetime": 1.51}, "[0001]": {"in_quanta_of_2e2_over_h_per_nm_of_width": 6.06, "per_area_of_the_cross_section_per_fOhm_m2": 0.913, "the_bulk's_per_fOhm_m2": 0.69, "over_the_bulk's": 1.32, "quanta_with_the_chemical_potential_shifted_by_eV": {"-0.2": 6.87, "-0.1": 6.53, "+0.1": 5.93, "+0.2": 5.34}, "percent_in_the_up_spin": 47, "conductivity_over_the_bulk's_if_all_states_had_one_lifetime": 0.985}}, "density_of_states_at_the_chemical_potential_per_eV_and_atom_of_the_conductor": 2.08, "the_bulk's_density_of_states": 0.956, "work_function_eV": 3.67, "excess_energy_eV_per_atom": 0.816, "excess_energy_per_nominal_surface_J_m2": 1.88, "moments_in_the_atoms'_spheres_muB": {"least": 0.05, "most": 0.55, "sum": 1.2}}}, "agreement_on_the_conductance_per_area": {"[1-210]": {"range_across_methods_as_percent_of_their_mean": 30, "it_is": "above the bulk's in every method"}, "[0001]": {"range_across_methods_as_percent_of_their_mean": 6, "it_is": "above the bulk's in every method"}}, "inside_the_film": {"about": "In r²SCAN. The shares of the conductance along [1-210] weigh each state by its projections on the atoms' spheres, which favour d orbitals.", "layers": 4, "spacings_of_the_top_layers_in_the_bulk_and_here_A": [[0.847, 0.948], [1.695, 1.387], [0.847, 0.948]], "percent_of_the_conductance_by_layer_from_the_top": [["Ti", 26.3], ["Ti", 23.7], ["Ti", 23.7], ["Ti", 26.3]]}, "structure_in_r²SCAN": {"repeat_A": [[2.9357, 0.0, 0.0], [0.0, 4.6383, 0.0]], "currents'_directions": {"[1-210]": [1.0, 0.0, 0.0], "[0001]": [0.0, 1.0, 0.0]}, "atoms_A": [["Ti", 0.0, 5.798, 7.559], ["Ti", 1.468, 3.479, 8.507], ["Ti", 1.468, 5.798, 9.893], ["Ti", 0.0, 3.479, 10.841]], "their_moments_muB": [0.96, -0.02, -0.02, 0.96]}, "notes_on_the_results": {"doubts": ["A start with moments didn't settle or gave no result, so a lower magnetic state may be missed.", "It has moments in r²SCAN, unlike the bulk in these runs. r²SCAN tends to overestimate a metal's moments, so they may be too large or spurious.", "The methods differ by over half on the largest moment, which is part of their spread."]}, "run_times": ["r²SCAN relaxation of a bulk crystal, in VASP, 2 runs (2 atoms): 20 to 37 s each on 16 vCPUs (Intel Xeon).", "r²SCAN bands of a bulk crystal, in VASP (2 atoms): 178 s on 16 vCPUs (AMD EPYC).", "PBEsol relaxation of a bulk crystal, in VASP, 2 runs (2 atoms): 11 to 24 s each on 16 vCPUs (AMD EPYC, Intel Xeon).", "PBEsol bands of a bulk crystal, in VASP (2 atoms): 70 s on 16 vCPUs (AMD EPYC).", "RPBE relaxation of a bulk crystal, in VASP, 2 runs (2 atoms): 8 to 22 s each on 16 vCPUs (AMD EPYC, Intel Xeon).", "RPBE bands of a bulk crystal, in VASP (2 atoms): 111 s on 16 vCPUs (Intel Xeon).", "PBEsol relaxation of a film, in VASP, 2 runs (4 atoms): 71 to 123 s each on 16 vCPUs (AMD EPYC, Intel Xeon).", "r²SCAN relaxation of a film, in VASP, 2 runs (4 atoms): 226 to 657 s each on 16 vCPUs (AMD EPYC).", "r²SCAN single point of a film, in VASP, 4 runs (4 atoms): 274 to 2,288 s each on 16 vCPUs (AMD EPYC, Intel Xeon).", "r²SCAN bands of a film, in VASP (4 atoms): 4,149 s on 16 vCPUs (AMD EPYC).", "r²SCAN single point of a bulk crystal, in VASP (2 atoms): 107 s on 16 vCPUs (Intel Xeon).", "PBEsol bands of a film, in VASP (4 atoms): 1,457 s on 16 vCPUs (Intel Xeon).", "PBEsol single point of a film, in VASP (4 atoms): 153 s on 16 vCPUs (AMD EPYC).", "PBEsol single point of a bulk crystal, in VASP (2 atoms): 82 s on 16 vCPUs (AMD EPYC).", "RPBE bands of a film, in VASP (4 atoms): 2,349 s on 16 vCPUs (AMD EPYC).", "RPBE single point of a film, in VASP (4 atoms): 193 s on 16 vCPUs (AMD EPYC).", "RPBE single point of a bulk crystal, in VASP (2 atoms): 50 s on 16 vCPUs (AMD EPYC)."]}